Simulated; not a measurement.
{"formula": "CsGdP4O12", "space_group": "P2_1/c", "property": "a calculation that gave no result", "of": {"calculation": "magnetocrystalline anisotropy", "settings": {"functional": "r2SCAN", "self-consistent": true}}, "method": {"name": "magnetocrystalline anisotropy, for the crystal as relaxed in r²SCAN", "program": "dft"}, "notes": ["The remaining notes are on the crystal's structure and ground state.", "The gap in r²SCAN is typically 20 to 30% too narrow, by our tests.", "r²SCAN can choose the wrong magnetic order, or give one to a crystal that really has none."], "caution": "The crystal's structure or ground state is in some doubt; see the notes after the results.", "structure": {"cell": {"a": 10.361, "b": 8.957, "c": 12.936, "beta": 123.73}, "sites": [["Cs", "4e", 0.222, 0.0635, 0.0407], ["Gd", "4e", 0.3167, 0.7266, 0.8189], ["P", "4e", 0.0311, 0.0279, 0.2862], ["P", "4e", 0.1994, 0.6071, 0.0266], ["P", "4e", 0.3273, 0.174, 0.3676], ["P", "4e", 0.3876, 0.0926, 0.7422], ["O", "4e", 0.0426, 0.5434, 0.9055], ["O", "4e", 0.0775, 0.583, 0.7263], ["O", "4e", 0.125, 0.5963, 0.2937], ["O", "4e", 0.1599, 0.1581, 0.3478], ["O", "4e", 0.1618, 0.7095, 0.0971], ["O", "4e", 0.2678, 0.0485, 0.5998], ["O", "4e", 0.2797, 0.207, 0.7582], ["O", "4e", 0.2985, 0.665, 0.9856], ["O", "4e", 0.3721, 0.0324, 0.3355], ["O", "4e", 0.4232, 0.5396, 0.3235], ["O", "4e", 0.4305, 0.2454, 0.4909], ["O", "4e", 0.4816, 0.6778, 0.7455]], "relaxed_in": "r²SCAN", "starting_structure": "a measured one from the Crystallography Open Database"}, "ground_state": {"method": "r²SCAN", "program": "dft", "energy_above_hull_meV_per_atom": 0, "magnetic_order": "ferromagnetic", "kind_of_order_is_decided_in_this_method": false}, "notes_on_the_results": {"notes": ["The anisotropy is not settled, since the spins' response to spin–orbit coupling comes out unstable. An unstable response may be the method's fault, or the calculated collinear order may be no minimum.", "The remaining notes are on the crystal's structure and ground state.", "The magnetic order is undecided, since the lowest states are too close to rank with confidence."]}, "run_times": {"this_calculation": ["r²SCAN single point with force-theorem magnetic anisotropy, stopped by an error, 3 runs (72 atoms, 12 k-points, spin-polarised): 7.6 to 10 min each on 16 vCPUs (Intel Xeon), summing to 26 min."]}}